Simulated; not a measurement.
{"formula": "La3Ga2Si2", "space_group": "C2/m", "property": "plasma frequency and Fermi velocity", "method": {"name": "r²SCAN", "program": "The DFT code and BoltzTraP2 26.3.1", "known_error": "In our tests on 28 metals, its plasma frequencies missed the measured ones by 13% in the median and were mostly too high, most of all in the magnets Fe and FeSn, at 1.7 and 2.6 times the measured."}, "notes": ["BoltzTraP2 interpolated the bands from 826 irreducible k-points. The sums over the Fermi surface are at 300 K, without spin–orbit coupling. The plasma frequency is Drude's, unscreened. All electrons are taken to have one mean free path λ, which isn't calculated. Correlations that make electrons heavier are left out."], "structure": {"cell": {"a": 11.351, "b": 4.523, "c": 7.26, "beta": 111.38}, "sites": [["La", "2a", 0, 0, 0], ["La", "4i", 0.1748, 0, 0.602], ["Ga", "4i", 0.2896, 0, 0.0896], ["Si", "4i", 0.4893, 0, 0.6675]], "relaxed_in": "r²SCAN", "starting_structure": "a calculated one from the Alexandria database"}, "values": {"plasma_frequency_eV": 2.29, "rms_fermi_velocity_1e5_m_per_s": 3.35, "resistivity_times_mean_free_path_1e-16_ohm_m2": 35.1, "lowest_plasma_frequency_eV": 2.01, "highest_plasma_frequency_eV": 2.49, "resistivity_times_mean_free_path_along_best_axis_1e-16_ohm_m2": 30.7, "resistivity_times_mean_free_path_along_worst_axis_1e-16_ohm_m2": 44.2}, "ground_state": {"method": "r²SCAN", "program": "dft", "energy_above_hull_meV_per_atom": 48, "magnetic_order": "none"}, "notes_on_the_results": {"notes": ["The plasma frequency is 2.49 eV at 8° from c, 2.33 along b and 2.01 at 8° from the normal to the bc plane, with a root mean square of 2.29. On their own k-mesh, these sums have 0.44 states per eV and atom at the Fermi level.", "The resistivity times λ is 30.7 × 10⁻¹⁶ Ω m² at 3° from c, 33.2 along b and 44.2 at 3° from the normal to the bc plane, with a harmonic mean of 35.1."]}, "run_times": {"this_property": ["r²SCAN single point with band energies, 5 runs (7 atoms, 288 k-points): from 10 s (bands at 134 k-points) to 18 s (bands at 826 k-points) on 16 vCPUs (AMD EPYC), summing to 72 s.", "BoltzTraP2, band interpolation and Boltzmann transport, 3 runs (7 atoms, 5 bands): from 3 s (134 irreducible k-points) to 5 s (826 irreducible k-points) on 4 vCPUs, summing to 11 s.", "Together these used 20 vCPU-minutes."]}}